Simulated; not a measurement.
{"formula": "YRh", "space_group": "Pm-3m", "property": "relaxed structure and ground state", "method": {"name": "revPBE", "program": "dft", "in_general": "The crystal is relaxed with density functional theory in a plane-wave PAW code, using revPBE, a GGA functional, with spin. DFT starts from a learned potential's guess (PET-MAD or PET-OMat) where that lies near the starting structure, and from the starting structure too where the guess goes far. A few collinear magnetic orders are tried wherever a moment survives, and the relaxation keeps the starting symmetry unless such an order lowers it. All this is at 0 K, for perfectly ordered crystals, without zero-point energy, spin–orbit coupling, a Hubbard U or long-range dispersion forces."}, "values": {"volume_Å3_per_atom": 20.63, "density_g_per_cm3": 7.72, "formation_energy_eV_per_atom": -0.827, "band_gap_eV": 0.0, "magnetic_order": "none"}, "structure": {"cell": {"a": 3.455}, "sites": [["Y", "1a", 0, 0, 0], ["Rh", "1b", 0.5, 0.5, 0.5]], "relaxed_in": "revPBE", "starting_structure": "a measured one from the Crystallography Open Database", "before_relaxation": {"space_group": "Pm-3m", "cell": {"a": 3.407}, "sites": [["Y", "1a", 0, 0, 0], ["Rh", "1b", 0.5, 0.5, 0.5]]}}, "measured": ["Measured at an unlisted temperature: a = 3.407 Å (Dwight et al., Acta Crystallographica 18, 835, 1965; COD 2310893). The relaxed volume is 4.3% larger."], "notes_on_the_results": {"notes": ["Relaxed YRh: space group Pm-3m, 2 atoms in the primitive cell, 20.63 Å³ per atom, 7.72 g/cm³", "Neighbours: Y has 8 Rh at 2.99 Å and 6 Y at 3.46 Å. Rh has 8 Y at 2.99 Å and 6 Rh at 3.46 Å.", "Formation energy: −0.827 eV per atom, from hcp Y (space group P6_3/mmc) and fcc Rh (space group Fm-3m).", "Magnetism: no moments. No lower state came from starting with parallel spins.", "Band gap (revPBE): none, so it is a metal. The density of states at the Fermi level, averaged over about 0.1 eV, is 0.49 per eV per atom."]}, "run_times": {"this_calculation": ["revPBE single point, 4 runs (2 atoms): from 2 s (1,372 k-points, light settings) to 3 s (1,372 k-points, spin-polarised, light settings) on 4 vCPUs (AMD EPYC), summing to 11 s.", "revPBE relaxation, 2 runs (2 atoms): 4 s (2,916 k-points, 5 steps) and 5 s (5,324 k-points, 4 steps) on 4 vCPUs (AMD EPYC).", "revPBE single point with band energies (2 atoms, 11×11×11 k-mesh, bands at 190 k-points): 3 s on 4 vCPUs (AMD EPYC).", "Together these used 92 vCPU-seconds."]}}